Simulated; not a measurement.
{"formula": "YScCo2Ge2", "space_group": "P-3m1", "property": "relaxed structure and formation energy", "method": {"name": "r²SCAN", "program": "dft", "known_error": "On magnetic metals in our tests, it missed measured formation enthalpies by 0.08 eV per atom and volumes by 2% on average. Its competing phases and elements may have used any of our builds. Put on one zero, their energies agreed within 0.13 meV per atom in nine of ten, but about one magnetic run in fifty ended in another state."}, "notes": ["A learned potential took the relaxation's first steps, and DFT finished it. No distortion of lower symmetry was looked for, except any that an order of spins or orbitals brings, so the crystal may be unstable against one.", "The hull is built from a list of measured and predicted phases of these elements, in the same method. Most of those were relaxed by a learned potential and then loosely by DFT, which in a few left the potential's cell as it was.", "In our tests the cohesive energies of 22 transition metals missed by 0.4 eV per atom on average, and a compound carries its elements' errors in proportion.", "The states at the Fermi level are averaged over about 0.1 eV.", "Our list of phases has no other structure of this formula, so none was compared.", "r²SCAN puts the magnetic metals Cr, Fe and Co too low in energy beside many of their compounds, so one that has been made can seem unstable, most of all where that element is among its competing phases. In our tests, the formation energies of CoSb, Co₂P, Zr₂Co, HfCo₂, FeGe, FeSi and Cr₃Si lay about 0.1 to 0.2 eV per atom above measured ones, but those of Pt's alloys with Cr or Fe (CrPt₃, FePt, FePt₃ and Fe₃Pt) lay about as far below.", "r²SCAN can give a metal moments that are too large, or that the real one lacks, and can choose the wrong order."], "values": {"formation_energy_eV_per_atom": -0.651, "energy_above_hull_meV_per_atom": 21, "cohesive_energy_eV_per_atom": 4.88, "band_gap_eV": 0.0, "states_at_fermi_level_per_eV_per_atom": 0.36, "unenhanced_sommerfeld_coefficient_mJ_per_K2_per_mol_of_atoms": 0.84, "density_g_per_cm3": 6.47, "volume_Å3_per_atom": 16.98, "magnetic_order": "ferromagnetic", "kind_of_order_is_decided_in_this_method": true, "net_moment_μB_per_formula_unit": 2.13, "dimensions_of_bonding": 3, "is_polar": false, "nearest_neighbours_Å": {"Co–Ge": 2.46, "Sc–Co": 2.64, "Y–Ge": 3.05}, "neighbours": {"Y": "6 Ge at 3.05 Å, 6 Co at 3.34 Å and 2 Sc at 3.35 Å", "Sc": "6 Co at 2.64 Å, 6 Ge at 2.84 Å and 2 Y at 3.35 Å", "Co": "4 Ge (3 at 2.46 and 1 at 2.55 Å), 3 Sc at 2.64 Å, 3 Co at 3.21 Å and 3 Y at 3.34 Å", "Ge": "4 Co (3 at 2.46 and 1 at 2.55 Å), 3 Sc at 2.84 Å and 3 Y at 3.05 Å"}, "shortest_distances_of_other_pairs_Å": {"Ge–Ge": 3.85}, "lowest_mixture_of_other_formulas": [{"formula": "ScCoGe", "space_group": "Pnma", "share_of_atoms": 0.5, "formation_energy_eV_per_atom": -0.686, "structure_is_from": "the Materials Project"}, {"formula": "Y4Ge3", "space_group": "I-43d", "share_of_atoms": 0.233, "formation_energy_eV_per_atom": -1.013, "structure_is_by_analogy": true}, {"formula": "YCo2Ge2", "space_group": "I4/mmm", "share_of_atoms": 0.167, "formation_energy_eV_per_atom": -0.557, "structure_is_from": "the Materials Project"}, {"formula": "Co", "share_of_atoms": 0.1}], "energy_above_that_mixture_meV_per_atom": 21}, "structure": {"cell": {"a": 4.19, "c": 6.702}, "sites": [["Y", "1a", 0, 0, 0], ["Sc", "1b", 0, 0, 0.5], ["Co", "2d", "1/3", "2/3", 0.3428], ["Ge", "2d", "1/3", "2/3", 0.7234]], "relaxed_in": "r²SCAN", "before_relaxation": {"source": "a calculated one from the Alexandria database", "space_group": "P-3m1", "cell": {"a": 4.188, "c": 6.678}, "sites": [["Y", "1a", 0, 0, 0], ["Sc", "1b", 0, 0, 0.5], ["Co", "2d", "1/3", "2/3", 0.359], ["Ge", "2d", "1/3", "2/3", 0.7301]]}}, "notes_on_the_results": {"notes": ["The formation energy is relative to hcp Y (ferromagnetic in r²SCAN, unlike the real metal; the moments lower that metal by about 40 meV per Y atom), hcp Sc (ferromagnetic in r²SCAN, unlike the real metal; the moments lower that metal by about 40 meV per Sc atom), ferromagnetic fcc Co (lower in r²SCAN than its usual form) and diamond Ge."]}, "run_times": {"relaxation_and_ground_state": ["The learned potential PET-OMat, first guess at the structure, which DFT may not use (6 atoms): 11 s on 4 vCPUs (AMD EPYC).", "r²SCAN single point, 10 runs: from 9 s (6 atoms, 450 k-points, light settings) to 33 s (6 atoms, 1,125 k-points, spin-polarised) on 4 vCPUs, summing to 3.1 min.", "r²SCAN single point, 7 runs (spin-polarised): from 9 s (12 atoms, 288 k-points, light settings) to 72 s (24 atoms, 288 k-points) on 16 vCPUs (AMD EPYC), summing to 3.3 min.", "r²SCAN relaxation, 4 runs (spin-polarised): from 11 s (6 atoms, 450 k-points, 6 steps) to 74 s (24 atoms, 120 k-points, 5 steps) on 16 vCPUs (AMD EPYC), summing to 2.2 min.", "r²SCAN single point with band energies (6 atoms, 1,152 k-points, bands at 258 k-points, spin-polarised): 17 s on 16 vCPUs (AMD EPYC).", "Together these used 1.8 vCPU-hours."]}}